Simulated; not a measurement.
{"material": "Y on ZnO(0001)", "family": "contacts to zinc oxide and gallium oxide", "design": {"semiconductor": "ZnO", "face": "(0001)", "contact": "Y"}, "method": "Our DFT code. The contact is strained by up to 7% to fit the semiconductor's face, in up to eight orientations. For each, the learned potential PET-MAD searches where the two crystals end and how their outer atoms lie. Cells are ranked by its interface energy plus its energy for straining 1 nm of the contact. The lowest four, of those within 0.4 J/m² of the lowest, are relaxed in r²SCAN with PAW at 480 eV. Each alternates semiconductor and contact, with no vacuum and two interfaces, which are searched separately. Unless the face is polar, its barrier is the mean of the two. The electrostatic potential in the semiconductor's middle places the bulk's HSE06 band edges against r²SCAN's Fermi level, and the result is the mean over the cells. A cell's k-mesh is shifted to leave out the zone's centre and its other high-symmetry points, so that r²SCAN's narrow gap holds the Fermi level back less. VASP supplied the edges' small steps from the k-mesh to the true extrema, and the valence edge's rise by spin–orbit coupling.", "check_against_measurements": {"summary": "This method failed its comparison with measurements on such contacts. Against published electron barriers of 28 contacts on ZnO and β-Ga₂O₃, it was 0.57 eV off (root mean square), and 0.28 eV too low on average. The difference between two contacts was 0.75 eV off, which is worse than the 0.25 eV of predicting none, as it makes barriers vary with the metal far more than measured ones do. Compounds and interface energies are unchecked. That comparison came before the search was made to favour stoichiometric faces, and a rerun of most of its cases was still worse than predicting none. The calculated gaps of ZnO and β-Ga₂O₃ are only 2.50 and 4.19 eV, against a measured 3.35 (as quoted in Allen's thesis, University of Canterbury, 2008) and 4.88 (as quoted by Mock et al., Physical Review B 96, 245205, 2017), so hole barriers are probably too low. So these values are this method's, and aren't known to be a real contact's.", "properties": {}}, "no_result": "1 of its 1 cells gave no result, as their electrons didn't reach self-consistency, their distances or energies were impossible, or their runs were lost.", "run_times": ["structure search with the learned potential PET-MAD (87 atoms): 518 s on 16 vCPUs (AMD EPYC).", "r²SCAN relaxation in our DFT code (87 atoms): 62 s on 16 vCPUs (Intel Xeon).", "r²SCAN single point in our DFT code (87 atoms): 207 s on 16 vCPUs (AMD EPYC)."]}